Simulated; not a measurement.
{"formula": "YB2", "space_group": "P6/mmm", "property": "relaxed structure and ground state", "method": {"name": "PBE", "program": "VASP 6.6.1", "in_general": "The crystal is relaxed with density functional theory in VASP, a plane-wave PAW code, using PBE, a GGA functional, with spin. DFT starts from a learned potential's guess (PET-MAD or PET-OMat) where that lies near the starting structure, and from the starting structure too where the guess goes far. A few collinear magnetic orders are tried wherever a moment survives, and the relaxation keeps the starting symmetry unless such an order lowers it. All this is at 0 K, for perfectly ordered crystals, without zero-point energy, spin–orbit coupling, a Hubbard U or long-range dispersion forces. VASP gives the energies, forces and stresses, and our own optimiser moves the atoms and the cell, with the stress corrected for the finite cutoff."}, "structure": {"cell": {"a": 3.294, "c": 3.862}, "sites": [["Y", "1a", 0, 0, 0], ["B", "2d", "1/3", "2/3", 0.5]], "relaxed_in": "PBE", "starting_structure": "a measured one from the Crystallography Open Database", "before_relaxation": {"space_group": "P6/mmm", "cell": {"a": 3.304, "c": 3.846}, "sites": [["Y", "1a", 0, 0, 0], ["B", "2d", "1/3", "2/3", 0.5]]}}, "values": {"volume_Å3_per_atom": 12.09, "density_g_per_cm3": 5.06, "formation_energy_eV_per_atom": -0.578, "band_gap_eV": 0.0, "magnetic_order": "none"}, "measured": ["Measured at an unlisted temperature: a = 3.304 Å and c = 3.846 Å (High Temperatures-High Pressures 22, 453, 1990; COD 1510853). The relaxed volume is 0.2% smaller."], "notes_on_the_results": {"notes": ["Relaxed YB₂: space group P6/mmm, 3 atoms in the primitive cell, 12.09 Å³ per atom, 5.06 g/cm³", "Neighbours: Y has 12 B at 2.71 Å and 6 Y at 3.29 Å. B has 3 B at 1.90 Å and 6 Y at 2.71 Å.", "Formation energy: −0.578 eV per atom, from hcp Y (space group P6_3/mmc) and α-rhombohedral B (space group R-3m).", "Magnetism: no moments. No lower state came from starting with parallel spins.", "Band gap (PBE): none, so it is a metal. The density of states at the Fermi level, averaged over about 0.1 eV, is 0.32 per eV per atom."]}, "run_times": {"this_calculation": ["VASP, PBE single point, 3 runs (3 atoms, light settings): from 9 s (180 k-points, spin-polarised) to 14 s (800 k-points, spin-polarised) on 16 vCPUs, summing to 32 s.", "The learned potential PET-OMat, finite-difference Hessian to precondition DFT's relaxation, 2 runs (3 atoms): 9 s each on 4 vCPUs (Intel Xeon).", "VASP, PBE relaxation, 2 runs (3 atoms): 15 s (648 k-points, 3 steps) and 25 s (3,584 k-points, 2 steps) on 16 vCPUs.", "VASP, PBE single point with band energies (3 atoms, 1,440 k-points, bands at 248 k-points): 31 s on 16 vCPUs (AMD EPYC).", "Together these used 29 vCPU-minutes."]}}